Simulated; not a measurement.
{"formula": "ScPd", "space_group": "Pm-3m", "property": "surface energy and work function", "of": {"face": "(1 1 1)", "terminations": ["Sc, with Pd at 0.95 Å beneath it as cut", "Pd, with Sc at 0.95 Å beneath it as cut"]}, "method": {"name": "r²SCAN on a slab", "program": "dft", "known_error": "In our r²SCAN tests, work functions were 0.2 eV too low on average and up to 0.7 (37 faces of 16 crystals), and five elements' mean surface energies within 21% of measurement; compounds' are untested."}, "notes": ["The surface stress is rough: in our test on one face of a metal, it went from 0.8 to 1.9 N/m with the mesh and the thickness.", "The cut breaks 31.9 Sc–Pd (2.85 Å), 16.0 Pd–Pd (3.29 Å) and 16.0 Sc–Sc (3.29 Å) bonds per nm², for the two new faces together.", "The slab's two sides differ, so its energy and stress are their means, and any pair of numbers is in the order of the terminations.", "The slab is bare and stoichiometric. A learned potential (PET-OMat) chose its cut and starting positions, from which r²SCAN relaxed it, with its middle held. A reconstruction may have been missed, and no other thickness was tried."], "caution": "The crystal's structure or ground state is in some doubt; see the notes after the results.", "values": {"mean_surface_energy_J_per_m2": 1.48, "work_function_eV": [2.72, 3.94], "mean_tensile_surface_stress_averaged_over_directions_N_per_m": 1.6, "outer_atoms_move_out_from_slab_middle_A": [{"Sc": -0.09}, {"Pd": -0.38}]}, "structure": {"cell": {"a": 3.294}, "sites": [["Sc", "1a", 0, 0, 0], ["Pd", "1b", 0.5, 0.5, 0.5]], "relaxed_in": "r²SCAN", "starting_structure": "a measured one from the Crystallography Open Database", "slab": {"atoms": 16, "thickness_A": 15.2, "surface_cell": {"a": 4.66, "b": 4.66, "gamma": 60.0}}}, "ground_state": {"method": "r²SCAN", "program": "dft", "energy_above_hull_meV_per_atom": 0, "magnetic_order": "none"}, "notes_on_the_results": {"notes": ["Another cut of this face gives 1.46 J/m².", "The remaining notes are on the crystal's structure and ground state.", "Learned potentials relaxed some other structures of this formula and put them higher, and DFT didn't calculate them, so one may still be lower."]}, "run_times": {"this_property": ["The learned potential PET-OMat, first guess at the structure, which DFT may not use (2 atoms): 8 s on 4 vCPUs (AMD EPYC).", "The learned potential PET-OMat, screening and relaxations of candidate slabs, 3 runs (at most 112 atoms): from 18 s (1 face) to 31 s (7 faces) on 16 vCPUs, summing to 70 s.", "r²SCAN relaxation in a fixed cell (14 atoms, 88 k-points, cell with vacuum, 4 steps): 61 s on 4 vCPUs (Intel Xeon).", "r²SCAN single point, 3 runs: from 21 s (2 atoms, 5,712 k-points) to 69 s (14 atoms, 204 k-points, cell with vacuum) on 4 vCPUs (Intel Xeon 6975P-C), summing to 2.1 min.", "r²SCAN relaxation in a fixed cell, 4 runs (cell with vacuum, 4 steps): from 10 s (10 atoms, 121 k-points) to 31 s (32 atoms, 40 k-points) on 16 vCPUs, summing to 81 s.", "r²SCAN single point, 4 runs: from 13 s (2 atoms, 5,780 k-points) to 46 s (10 atoms, 289 k-points, cell with vacuum) on 4 vCPUs (Intel Xeon), summing to 1.8 min.", "r²SCAN single point, 3 runs (cell with vacuum): from 9 s (16 atoms, 144 k-points) to 49 s (32 atoms, 84 k-points) on 16 vCPUs (AMD EPYC), summing to 73 s.", "Together these used 80 vCPU-minutes.", "These runs were for 5 cuts of its faces together."]}}